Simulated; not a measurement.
{"formula": "Tl2Ba2O5", "space_group": "Pnma", "property": "refractive index and optical absorption", "method": {"name": "r²SCAN by independent particles, moved to HSE06's gap, without excitons, local fields, phonons or spin–orbit coupling", "program": "dft", "known_error": "In our tests on 54 crystals with direct gaps over 1.2 eV, it missed the refractive index measured below the gap by 3% on average, while Abbe numbers were about a quarter too high, and absorption near the edge was often only half the measured."}, "notes": ["If p, d or f levels of Tl form a band edge, spin–orbit coupling mixes them, which can brighten a weak or forbidden transition, though not one that parity forbids.", "The onsets share the error of HSE06's gap. In our tests on 150 semiconductors to which it gave 1 to 4 eV, HSE06 missed the measured gap by 0.3 eV on average, and was up to about 1 eV too narrow in ionic ones."], "caution": "Some of these results are doubtful; see the notes after them.", "structure": {"cell": {"a": 6.072, "b": 17.265, "c": 6.307}, "sites": [["Tl", "4a", 0, 0, 0], ["Tl", "4c", 0.0249, 0.25, 0.0521], ["Ba", "8d", 0.0056, 0.1108, 0.5161], ["O", "4c", 0.3878, 0.25, 0.1198], ["O", "8d", 0.038, 0.6382, 0.0675], ["O", "8d", 0.2576, 0.5129, 0.729]], "relaxed_in": "r²SCAN", "starting_structure": "a measured one from the Crystallography Open Database"}, "values": {"refractive_index_at_long_wavelengths": 2.3, "electronic_permittivity": 5.28, "refractive_index_at_589_nm": 2.35, "refractive_index_at_589_nm_by_polarisation": {"along a": 2.31, "along b": 2.43, "along c": 2.32}, "birefringence_at_long_wavelengths": 0.085, "birefringence_at_589_nm": 0.125, "abbe_number": null, "onset_of_direct_absorption_at_1_per_μm_eV": 1.63, "onset_above_band_gap_eV": 0.39, "onset_of_direct_absorption_at_10_per_μm_eV": 1.77, "direct_absorption_at_589_nm_per_μm": 5.3, "efficiency_of_an_ideal_solar_cell_0.5_μm_thick_by_direct_absorption_percent": 21.2}, "ground_state": {"method": "r²SCAN", "program": "dft", "energy_above_hull_meV_per_atom": 0, "magnetic_order": "none"}, "notes_on_the_results": {"notes": ["Every transition is moved up by 0.47 eV, which makes the least direct gap 1.24 eV, as in HSE06. That is also its band gap.", "The transition across r²SCAN's least direct gap, at Γ, is forbidden or nearly so: its Kane energy 2|p|²/m is under 0.01 eV. The first transition at that point whose mean Kane energy is 1 eV or more lies 1.97 eV higher.", "Direct absorption that is under 1 per μm, but can still matter in a thick piece, begins at the least direct gap of 1.24 eV.", "The polarisations' onsets lie close together: their spread, from where one reaches 1 per μm to where all do, is 0.05 eV.", "Up to 8 eV, the mean ε₂, smoothed by 0.1 eV, has peaks of 2.1 at 1.8 eV, 3.6 at 3.9 eV and 2.9 at 5.5 eV.", "Light of 589 nm lies above the direct gap, so the index there is the real part of a complex one, which we haven't tested and which can change fast with the wavelength. The mean index rises by 0.1894 from 656 to 486 nm, for an Abbe number of 7.2, which doesn't count, since the crystal absorbs at or near those wavelengths.", "Sunlight (AM1.5G) offers 37.9 mA/cm² above the band gap of 1.24 eV, of which a film 500 nm thick on a mirror, with no reflection at its front, absorbs 24.6. With only the radiative loss of a perfect absorber with that gap, a film's efficiency would be 21.2%.", "The remaining notes are on the crystal's structure and ground state.", "At its size, the gap in r²SCAN is typically 20 to 40% too narrow, by our tests, and can be under half the real one."]}, "run_times": {"this_property": ["HSE06 single point with band energies (36 atoms, 18 k-points, bands at 1 k-point): 39 s on 32 vCPUs (AMD EPYC).", "r²SCAN single point with independent-particle optics (36 atoms, 50 k-points, 322 bands, k·p interpolation between the k-points): 80 s on 16 vCPUs (AMD EPYC).", "r²SCAN single point with independent-particle optics (36 atoms, 50 k-points, 1 k-point for the optics, 89 empty bands): 33 s on 16 vCPUs (AMD EPYC).", "Together these used 51 vCPU-minutes."]}}